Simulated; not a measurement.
{"formula": "AgCd2GaSe4", "space_group": "I-42m", "property": "Pockels effect", "method": {"name": "r²SCAN perturbation theory for χ⁽²⁾, the Raman tensors and the Born charges, and r²SCAN+rVV10 finite displacements for the vibrations at Γ, in a clamped cell at 0 K and at low optical frequency", "program": "The DFT code, with our own scripts for combining those by Veithen, Gonze and Ghosez's formula", "known_error": "In our tests on three crystals whose gaps in r²SCAN are under 1.5 eV, CdSe's r was 0.9 times the measured one, GaAs's 1.4 times, and CuCl's had the wrong sign."}, "notes": ["r is in Voigt's notation, with x, y and z along a, b and c. Symmetry gives the entries that aren't listed, and all change sign in the inverted crystal.", "Each largest value is over all polarisations of the light and directions of the field. The field's sense, which isn't given, is the one that makes r positive, and its parts' signs follow that.", "A field E changes the refractive index n by −n³rE/2.", "The remaining notes are on the crystal's structure and ground state.", "r²SCAN+rVV10 puts Cu's and Ag's filled d levels too high, so such a compound's gap is typically 0.6 to 1.1 eV too narrow, and can close."], "structure": {"cell": {"a": 6.053, "c": 11.533}, "sites": [["Ag", "2a", 0, 0, 0], ["Cd", "4d", 0, 0.5, 0.25], ["Ga", "2b", 0, 0, 0.5], ["Se", "8i", 0.2334, 0.2334, 0.383]], "relaxed_in": "r²SCAN+rVV10", "starting_structure": "a calculated one from the Alexandria database"}, "values": {"largest_r_pm_per_V": 4.32, "largest_n3r_pm_per_V": 80.9, "largest_n3r_over_the_permittivity_along_the_field_pm_per_V": 7.94, "of_the_largest_r": {"light_polarised": "at θ = 52° from z and φ = 45° from x", "field": "at θ = 60° from z and φ = 45° from x", "electrons_part_pm_per_V": 3.16, "ions_part_pm_per_V": 1.16, "clamped_permittivity_along_the_field": 10.2, "vibrations_that_give_most": [{"frequency_cm-1": 125, "part_pm_per_V": 0.59, "kinetic_energy": "40% on Ag, 27% on Cd and 23% on Se"}, {"frequency_cm-1": 157, "part_pm_per_V": 0.26, "kinetic_energy": "50% on Cd and 47% on Se"}, {"frequency_cm-1": 185, "part_pm_per_V": 0.21, "kinetic_energy": "66% on Se and 29% on Cd"}]}, "r_pm_per_V": {"r41": 3.87, "r63": 3.43}, "electrons_parts_pm_per_V": {"r41": 2.76, "r63": 2.72}, "ions_parts_pm_per_V": {"r41": 1.12, "r63": 0.71}, "refractive_indices_for_light_polarised": {"across c": 2.662, "along c": 2.645}}, "ground_state": {"method": "r²SCAN+rVV10", "program": "dft", "energy_above_hull_meV_per_atom": 2, "magnetic_order": "none"}, "notes_on_the_results": {"notes": ["The electrons' response keeps r²SCAN's own gap, which is about 0.9 eV on its k-mesh, though a mesh can miss the band edges. The cell is clamped, as above its acoustic resonances, so the part that a piezoelectric strain adds is left out.", "The product n³r is largest for about the same light and field as r.", "The ratio of n³r to the clamped permittivity along the field is largest for about the same light and field as r."]}, "run_times": {"this_property": ["r²SCAN DFPT Raman tensors and χ⁽²⁾ with their ground state (8 atoms, 4×4×4 k-mesh, 7×7×7 k-mesh for the density and further k-points of its own for the field's response): 11 min on 16 vCPUs (AMD EPYC).", "r²SCAN+rVV10 finite-difference Γ-point phonons with their ground state (8 atoms, 5×5×5 k-mesh): 51 s on 16 vCPUs (AMD EPYC).", "r²SCAN DFPT permittivity and Born charges with their ground state (8 atoms, 5×5×5 k-mesh, 5×5×5 k-mesh for the density and further k-points of its own for the field's response): 40 s on 16 vCPUs (AMD EPYC).", "Together these used 3.5 vCPU-hours."]}}